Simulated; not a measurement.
{"material": "AlN with Sc on 16.7% of the cation sites, as a (0001) film at +3% biaxial strain", "series": ["AlN with n Sc on cation sites, in a cell of 48 formula units, as a film at +3% strain: the number n changes", "AlN with 8 Sc on cation sites, in a cell of 48 formula units, as a film: the strain changes", "AlN with 8 X on cation sites, in a cell of 48 formula units, as a film at +3% strain: the element X changes"], "method": "Plane-wave PAW DFT in our DFT code, with static nuclei, in a neutral periodic cell of 48 formula units, Al40Sc8N48. Structures were searched with the learned potential PET-MAD, which also proposed the steps, and relaxed on r²SCAN+rVV10's forces at the k-point (¼, ¼, ¼). Values in r²SCAN, PBEsol and LDA are each relaxed again in that functional, on its own lattice, and HSE06's are single points on the r²SCAN+rVV10 structures. Energies, gaps and charges are taken on four k-points that include Γ, after a search for lower electronic states, which also tries spin in the main method, and in the others if the gap is narrow. A gap is between the last filled and the first empty level there, a defect's included. The smooth cutoff is centred at 570 eV, or 510 eV in HSE06. The film is a bulk cell with no surfaces, whose plane is held at this strain from the same composition's stress-free wurtzite phase (positive is tensile). Its height is free. The cations are in one fixed quasi-random arrangement. Coordinations are Hoppe's effective ones, with their weighted bond lengths. The dopants' and vacancies' sites aren't searched again in the reversed state, so it can differ in energy. Uniform reversal is a climbing elastic band on which the columns of atoms along c are held in step. The atoms are otherwise free. A barrier is its top over the starting state. That top wasn't tested for a second unstable direction, so a lower way may lie beside it. The polarisation is half the charge that a reversal moves along c, by Berry phases. Those phases, and the images' and the reversed state's energies, are at (¼, ¼, ¼). The steepest slope is the field along c at which the band's own path would run downhill throughout. Nothing is relaxed in a field, so it only estimates the intrinsic coercive field. Real films switch by nuclei and moving walls, at lower fields. The free path holds no atoms, and its barrier depends on the cell's size. It was searched with PET-MAD, on which its way between the saddles rests. The other methods have only the saddle that is highest in the main one.", "known_errors": ["The checks against measurements give mean differences, for r²SCAN+rVV10 unless another method is named. Our marks were set beforehand. A value's is in brackets, and changes between compositions or stresses have to be within 50% of their size, with 80% going the right way.", "The polarisation, against the remanent one of AlScN, AlBN, AlYN, AlGdN, GaScN and ZnMgO films: 7% off on 15 values (mark 10%); the changes are 37% off; 6 of 6 go the right way. This met our marks.", "The steepest slope of a uniform reversal's energy against its polarisation, in stress-free cells, against alloy films' coercive fields: 4.0 times as large on 9 values (mark 50%). This missed our marks. In clamped AlScN it's 6 times. Films switch by nuclei and moving walls.", "That slope's relative changes, against those of coercive fields: the changes are 39% off; 12 of 14 go the right way. This met our marks.", "Barriers have no measured values. Other dopants weren't checked, nor the effects of vacancies.", "VASP's r²SCAN+rVV10 differs by 1% on 6 barriers (of 228 meV per formula unit on average).", "In undoped crystals, on 24 barriers (of 409 meV per formula unit on average), the differences from the RPA are 3% for r²SCAN+rVV10, 4% for r²SCAN, 8% for PBEsol, 4% for LDA and 2% for HSE06.", "The free path is searched twice, the second time harder, and the lower sound one is kept. ", "Our DFT code warns that the Berry phases' mesh is coarse, but 2×2×4 k-points changed 7 polarisations by 0.2% at most.", "Another quasi-random arrangement of the dopants changed 12 uniform barriers by 4% on average, and 19 meV per formula unit at most."], "starting_state": {"r²SCAN+rVV10": {"a_A": 3.275, "c_A": 4.85, "c_over_a": 1.481, "mean_u": 0.4008, "least_and_most_buckling_of_a_column_A": [0.23, 0.53], "volume_per_cation_site_A3": 22.53, "by_element": {"Al": {"coordination": 4.0, "bond_A": 1.922, "bader_charge_e": 2.49}, "Sc": {"coordination": 4.1, "bond_A": 2.099, "bader_charge_e": 1.9}, "N": {"coordination": 3.9, "bond_A": 1.94, "bader_charge_e": -2.4}}, "mean_stress_in_the_plane_GPa": 10.2}, "gap_eV": {"r²SCAN+rVV10": 3.64, "HSE06": 4.56}}, "uniform_reversal": {"by the layered hexagonal structure": {"motion": "Each buckled layer flattens, and buckles the other way.", "barrier_meV_per_formula_unit": {"r²SCAN+rVV10": 134.7, "r²SCAN": 143.9, "PBEsol": 101.2, "LDA": 95.0, "HSE06": 134.3}, "polarisation_uC_per_cm2": {"r²SCAN+rVV10": 105.7, "r²SCAN": 106.5, "PBEsol": 103.1, "LDA": 103.7}, "steepest_slope_as_a_field_there_and_back_MV_per_cm": {"r²SCAN+rVV10": [16.7, 16.8], "r²SCAN": [17.4, 17.5], "PBEsol": [13.1, 13.0], "LDA": [12.9, 12.9]}, "reversed_state's_energy_meV_per_formula_unit": {"r²SCAN+rVV10": 0.6, "r²SCAN": 0.6, "PBEsol": 0.6, "LDA": 0.6}, "r²SCAN+rVV10": {"anions'_mean_travel_against_the_cations_A": 0.964, "effective_charge_of_an_anion_over_that_travel_e": -3.09, "images": {"charge_switched_uC_per_cm2": [0.0, 8.0, 18.4, 31.8, 49.3, 73.5, 106.4, 138.6, 162.5, 179.7, 193.1, 203.4, 211.5], "energy_meV_per_formula_unit": [0.0, 8.2, 30.2, 61.3, 94.6, 123.2, 134.5, 123.1, 94.8, 61.7, 30.6, 8.7, 0.6], "largest_force_left_eV_per_A": 0.04}}, "top": {"r²SCAN+rVV10": {"a_A": 3.275, "c_A": 4.31, "c_over_a": 1.316, "mean_u": 0.5007, "least_and_most_buckling_of_a_column_A": [-0.01, 0.0], "volume_per_cation_site_A3": 20.02, "by_element": {"Al": {"coordination": 4.2, "bond_A": 1.914, "bader_charge_e": 2.52}, "Sc": {"coordination": 4.7, "bond_A": 2.067, "bader_charge_e": 1.87}, "N": {"coordination": 4.2, "bond_A": 1.934, "bader_charge_e": -2.41}}, "mean_stress_in_the_plane_GPa": -12.0}, "gap_eV": {"r²SCAN+rVV10": 2.42, "HSE06": 3.28}}}}, "lowest_free_path_found": {"search": "PET-MAD relaxed 10 paths, towards 1 reversed state. The one that was kept, by its r²SCAN+rVV10 top, began as the route by the layered hexagonal structure, taken by single columns. It has 16 high summits in PET-MAD, of which r²SCAN+rVV10 refined 1.", "barrier_meV_per_formula_unit": {"r²SCAN+rVV10": 60.0, "r²SCAN": 58.7, "PBEsol": 56.1, "LDA": 57.2, "HSE06": 58.2}, "r²SCAN+rVV10": {"barrier_eV_per_cell": 2.88, "barrier_over_the_lowest_uniform_one": 0.45, "columns_at_the_top": {"under a fifth of the way": 15, "on their way": 1, "over four fifths of the way": 8}}, "top": {"r²SCAN+rVV10": {"a_A": 3.275, "c_A": 4.846, "c_over_a": 1.48, "mean_u": 0.4665, "least_and_most_buckling_of_a_column_A": [-0.54, 0.53], "volume_per_cation_site_A3": 22.51, "by_element": {"Al": {"coordination": 3.9, "bond_A": 1.914, "bader_charge_e": 2.5}, "Sc": {"coordination": 4.1, "bond_A": 2.102, "bader_charge_e": 1.91}, "N": {"coordination": 3.8, "bond_A": 1.932, "bader_charge_e": -2.4}}, "mean_stress_in_the_plane_GPa": 7.9}, "gap_eV": {"r²SCAN+rVV10": 3.26, "HSE06": 4.15}}}, "changes": {"from": "AlN with Sc on 16.7% of the cation sites, as a (0001) film at 0% biaxial strain", "the barrier to uniform reversal by the layered hexagonal structure, in meV per formula unit": {"r²SCAN+rVV10": -195.6, "r²SCAN": -193.6, "PBEsol": -187.3, "LDA": -194.0, "HSE06": -192.9, "methods_agree_on_the_sign": "yes"}, "the barrier on the lowest free path found, in meV per formula unit": {"r²SCAN+rVV10": -17.8, "r²SCAN": -16.0, "PBEsol": -18.9, "LDA": -20.7, "HSE06": -16.4, "methods_agree_on_the_sign": "yes"}, "the polarisation that reverses by the layered hexagonal structure, in μC/cm²": {"r²SCAN+rVV10": -17.8, "r²SCAN": -17.0, "PBEsol": -19.2, "LDA": -20.1, "methods_agree_on_the_sign": "yes"}}, "r²SCAN+rVV10_structure_at_the_top_by_the_layered_hexagonal_structure": {"cell_A": [[9.826, 0.0, 0.0], [0.0, 11.347, 0.0], [0.0, 0.0, 8.62]], "fractional_positions": {"Al": "0.0011 0.0016 0.9742; 0.1634 0.2479 0.9739; 0.9991 0.1641 0.2243; 0.1638 0.4113 0.2212; 0.9958 0.0013 0.4759; 0.1603 0.2481 0.4759; 0.9976 0.1664 0.7256; 0.1594 0.4110 0.7279; 0.0029 0.5016 0.9717; 0.1619 0.7543 0.9741; 0.0031 0.6698 0.2240; 0.1625 0.9215 0.2217; 0.9985 0.5015 0.4784; 0.1597 0.7538 0.4758; 0.9980 0.6667 0.7260; 0.1606 0.9208 0.7281; 0.3293 0.0010 0.9742; 0.4993 0.2471 0.9773; 0.3300 0.1691 0.2216; 0.4999 0.4079 0.2227; 0.5030 0.2455 0.4732; 0.3299 0.1660 0.7285; 0.3305 0.4945 0.9754; 0.5002 0.7518 0.9714; 0.4992 0.9236 0.2248; 0.5044 0.7534 0.4789; 0.5024 0.9206 0.7252; 0.8346 0.2515 0.9715; 0.6678 0.1647 0.2279; 0.6722 0.9992 0.4755; 0.8337 0.2490 0.4786; 0.6696 0.1646 0.7224; 0.8376 0.4178 0.7259; 0.6683 0.5005 0.9726; 0.8388 0.7492 0.9724; 0.8386 0.9180 0.2271; 0.6706 0.5000 0.4780; 0.8370 0.7511 0.4780; 0.6732 0.6705 0.7258; 0.8371 0.9159 0.7231", "Sc": "0.3311 0.0013 0.4757; 0.5056 0.4103 0.7279; 0.3298 0.6675 0.2227; 0.3300 0.4925 0.4730; 0.3305 0.6705 0.7262; 0.6698 0.9998 0.9750; 0.8374 0.4147 0.2247; 0.6688 0.6700 0.2248", "N": "0.9998 0.0029 0.2245; 0.1620 0.2471 0.2223; 0.9977 0.1650 0.4777; 0.1499 0.4085 0.4757; 0.9975 0.0031 0.7263; 0.1633 0.2465 0.7281; 0.9974 0.1666 0.9730; 0.1635 0.4130 0.9742; 0.0134 0.5083 0.2239; 0.1562 0.7604 0.2219; 0.0002 0.6653 0.4780; 0.1525 0.9148 0.4757; 0.0012 0.5012 0.7270; 0.1526 0.7590 0.7287; 0.0011 0.6654 0.9728; 0.1648 0.9199 0.9748; 0.3307 0.0033 0.2201; 0.5001 0.2431 0.2243; 0.3306 0.1802 0.4748; 0.5145 0.4086 0.4721; 0.3303 0.9997 0.7303; 0.5002 0.2330 0.7266; 0.3310 0.1677 0.9759; 0.5007 0.4142 0.9790; 0.3323 0.4838 0.2202; 0.4989 0.7642 0.2243; 0.3317 0.6776 0.4760; 0.5115 0.9156 0.4778; 0.3221 0.4911 0.7290; 0.5126 0.7571 0.7268; 0.3315 0.6651 0.9749; 0.4888 0.9147 0.9728; 0.6693 0.9995 0.2303; 0.8341 0.2383 0.2273; 0.6689 0.1648 0.4757; 0.8349 0.4166 0.4815; 0.6719 0.9997 0.7208; 0.8329 0.2512 0.7234; 0.6686 0.1776 0.9753; 0.8369 0.4174 0.9696; 0.6564 0.4940 0.2223; 0.8466 0.7562 0.2277; 0.6692 0.6664 0.4813; 0.8352 0.9162 0.4758; 0.6797 0.5070 0.7291; 0.8366 0.7519 0.7234; 0.6692 0.6689 0.9698; 0.8468 0.9104 0.9752"}}, "run_times": ["one route's r²SCAN+rVV10 relaxations and elastic bands in our DFT code, with starts and steps from PET-MAD (96 atoms): 595 s on 8 vCPUs (AMD EPYC).", "a search for paths with PET-MAD, and its r²SCAN+rVV10 saddles in our DFT code, 2 runs (96 atoms): 2,120 to 4,846 s each on 16 vCPUs (AMD EPYC).", "r²SCAN+rVV10 single points in our DFT code, with a search for lower electronic states and Bader charges (96 atoms): 194 s on 16 vCPUs (AMD EPYC).", "the phases, bands and saddle relaxed again in r²SCAN, in our DFT code, with steps from PET-MAD (96 atoms): 438 s on 8 vCPUs (AMD EPYC).", "r²SCAN single points in our DFT code, with a search for lower electronic states (96 atoms): 88 s on 16 vCPUs (AMD EPYC).", "the phases, bands and saddle relaxed again in PBEsol, in our DFT code, with steps from PET-MAD (96 atoms): 317 s on 8 vCPUs (AMD EPYC).", "PBEsol single points in our DFT code, with a search for lower electronic states (96 atoms): 31 s on 16 vCPUs (AMD EPYC).", "the phases, bands and saddle relaxed again in LDA, in our DFT code, with steps from PET-MAD (96 atoms): 319 s on 8 vCPUs (AMD EPYC).", "LDA single points in our DFT code, with a search for lower electronic states (96 atoms): 27 s on 16 vCPUs (AMD EPYC).", "HSE06 single points in our DFT code, with a search for lower electronic states (96 atoms): 27 s on one H200.", "r²SCAN+rVV10 single points in our DFT code, with a search for lower electronic states and Berry phases (96 atoms): 221 s on 16 vCPUs (AMD EPYC).", "r²SCAN single points in our DFT code, with a search for lower electronic states and Berry phases (96 atoms): 192 s on 16 vCPUs (AMD EPYC).", "PBEsol single points in our DFT code, with a search for lower electronic states and Berry phases (96 atoms): 45 s on 16 vCPUs (AMD EPYC).", "LDA single points in our DFT code, with a search for lower electronic states and Berry phases (96 atoms): 47 s on 16 vCPUs (AMD EPYC)."]}